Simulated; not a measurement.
{"formula": "Fe4Pd15Sn", "space_group": "P4/mmm", "property": "orbital make-up of the electronic states", "method": {"name": "r²SCAN, with Löwdin's projections of the states", "program": "our DFT code", "known_error": "In our tests on 61 crystals, our DFT code and VASP agreed within 0.05 eV on a centre and 1 point on a share nine times in ten, but another choice of orbitals often changes a share by 10 to 60% of itself, and typically moves a centre by 0.1 eV, or by 0.3 for an early metal's d and 0.7 for a metal's p."}, "notes": ["Our DFT code projects the states on free atoms' orbitals, made orthogonal by Löwdin's method, and our own script averages over energy, so counts and shares are approximate.", "A shell's centre is the mean energy of the middle 80% of its filled states, over all its element's atoms, and its marks are the means around their 10% and 90% points. Its count includes its share of the bonds, so a formally empty shell has one too.", "Energies are from the Fermi level, and states are counted down to −12 eV, or −17 for Sn 5s and Sn 5p. A shell may have gaps between its marks, so its centre is a mean and needn't be a level. Weight in a distant band can pull a mark far out, and the centre too.", "Densities of states are of both spins, and are converged to about 5%, except beside narrow peaks and in dips. Those at the Fermi level are averaged over about 0.1 eV, so beside a steep edge they take in its tail.", "The rest of the states lies in shells that aren't named, such as most elements' outer s, or in no orbital, as between the atoms. Most metals' empty p shells aren't projected on, so their neighbours' counts and shares take in part of that weight.", "These states are calculated without spin–orbit coupling, which would split Sn 5p.", "The remaining notes are on the crystal's structure and ground state.", "r²SCAN puts the magnetic metals Cr, Fe and Co too low in energy beside many of their compounds, so one that has been made can seem unstable, most of all where that element is among its competing phases.", "r²SCAN can give a metal moments that are too large, or that the real one lacks, and can choose the wrong order."], "caution": "The crystal's structure or ground state is in some doubt; see the notes after the results.", "values": {"filled_shells": {"Fe 3d": {"electrons_per_atom": 6.3, "centre_eV": -4.13, "lower_mark_eV": -5.6, "upper_mark_eV": -1.4}, "Pd 4d": {"electrons_per_atom": 9.3, "centre_eV": -2.93, "lower_mark_eV": -5.0, "upper_mark_eV": -1.0}, "Sn 5s": {"electrons_per_atom": 1.4, "centre_eV": -7.75, "lower_mark_eV": -9.7, "upper_mark_eV": -1.0}, "Sn 5p": {"electrons_per_atom": 2.4, "centre_eV": -4.31, "lower_mark_eV": -6.1, "upper_mark_eV": -1.2}}, "states_at_the_fermi_level_per_eV_per_atom": 0.41, "mean_states_per_eV_per_atom_in_ranges_from_the_fermi_level": {"−1.5 to 0 eV": 1.04, "−0.3 to 0 eV": 0.62, "0 to 0.3 eV": 0.5, "0 to 1.5 eV": 0.76}, "shares_at_the_fermi_level_percent": {"Pd 4d": 66, "Fe 3d": 15, "Sn 5p": 3, "Sn 5s": 1, "the rest": 16}, "states_at_the_fermi_level_per_eV_per_atom_of_its_element": {"Fe 3d": 0.3, "Pd 4d": 0.36, "Sn 5s": 0.056, "Sn 5p": 0.22}}, "structure": {"cell": {"a": 3.898, "c": 19.37}, "sites": [["Fe", "2g", 0, 0, 0.2044], ["Fe", "2g", 0, 0, 0.4013], ["Pd", "1c", 0.5, 0.5, 0], ["Pd", "2e", 0, 0.5, 0.5], ["Pd", "2h", 0.5, 0.5, 0.2052], ["Pd", "2h", 0.5, 0.5, 0.4018], ["Pd", "4i", 0, 0.5, 0.107], ["Pd", "4i", 0, 0.5, 0.3037], ["Sn", "1a", 0, 0, 0]], "relaxed_in": "r²SCAN", "starting_structure": "a calculated one from the Alexandria database"}, "ground_state": {"method": "r²SCAN", "program": "our DFT code", "energy_above_hull_meV_per_atom": 10, "magnetic_order": "antiferromagnetic", "kind_of_order_is_decided_in_this_method": false}, "notes_on_the_results": {"notes": ["Within 1.5 eV of the Fermi level the density of states, per eV and atom and averaged over about 0.1 eV, is highest (1.94) at the lower end of that range. Within 1.5 eV of the Fermi level it is lowest (0.34) at +1.35 eV.", "The remaining notes are on the crystal's structure and ground state.", "The magnetic order is undecided, since the lowest states are too close to rank with confidence."]}, "run_times": {"this_property": ["Our DFT code, r²SCAN single point with density of states (40 atoms, 243 k-points, 867-point k-mesh for the density of states, spin-polarised): 6.8 min on 16 vCPUs (Intel Xeon)."]}}